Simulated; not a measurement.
{"formula": "CoIr6Zn", "space_group": "C2/m", "property": "magnetic moments under pressure", "method": {"name": "r²SCAN, from cells of slightly less and more volume with the shape and atoms relaxed, at 0 K", "program": "dft", "known_error": "In our tests of r²SCAN on three strongly magnetic metals, the net moment's fall with pressure was within 12% of the measured one in two of them, but three times too small in YFe₂, and in 29 crystals whose d ln m/d ln V was 1 or more, another meta-GGA found no magnetic order in half, and typically differed by a factor of two in the rest."}, "notes": ["The values leave out spin–orbit coupling.", "The remaining notes are on the crystal's structure and ground state.", "r²SCAN puts the magnetic metals Cr, Fe and Co too low in energy beside many of their compounds, so one that has been made can seem unstable, most of all where that element is among its competing phases.", "r²SCAN can give a metal moments that are too large, or that the real one lacks, and can choose the wrong order."], "caution": "The crystal's structure or ground state is in some doubt; see the notes after the results.", "structure": {"cell": {"a": 8.469, "b": 3.81, "c": 7.644, "beta": 116.86}, "sites": [["Co", "2a", 0, 0, 0], ["Ir", "4i", 0.2484, 0, 0.373], ["Ir", "4i", 0.2517, 0, 0.8771], ["Ir", "4i", 0.4996, 0, 0.7551], ["Zn", "2c", 0, 0, 0.5]], "relaxed_in": "r²SCAN", "starting_structure": "a calculated one from the Alexandria database"}, "values": {"log_moment_slope_with_log_volume": 1.06, "hydrostatic_bulk_modulus_GPa": 310}, "ground_state": {"method": "r²SCAN", "program": "dft", "energy_above_hull_meV_per_atom": 21, "magnetic_order": "antiferromagnetic", "kind_of_order_is_decided_in_this_method": false}, "notes_on_the_results": {"notes": ["With 2% less and more volume (steps of 0.02 in ln V), and the shape and atoms relaxed, in the same magnetic order, the pressure changes by +6.50 and −5.88 GPa, which is a bulk modulus of 310 GPa. Each 1% of volume changes a by 0.33%, b by 0.33% and c by 0.34%, and the angles too.", "The integral of the spin density's size, which is 0.36 μB per atom, changes by −2.16% when squeezed and by +2.07% when stretched, so d ln m/d ln V is 1.06.", "The remaining notes are on the crystal's structure and ground state.", "The magnetic order is undecided, since the lowest states are too close to rank with confidence."]}, "run_times": {"this_property": ["r²SCAN relaxation in a fixed cell, 7 runs (16 atoms, 432 k-points, spin-polarised): from 57 s (2 steps) to 2.6 min (4 steps) on 16 vCPUs (Intel Xeon), summing to 11 min."]}}